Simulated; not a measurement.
{"formula": "ZnMnF6", "space_group": "R-3", "property": "lattice thermal conductivity", "of": {"temperature_K": 600}, "method": {"name": "the phonons' Boltzmann equation with three-phonon, four-phonon and isotope scattering but none by spins, and wave-like tunnelling between branches, on forces from r²SCAN+U", "program": "The DFT code, phono3py 4.13 and FourPhonon 1.3, with our own scripts for the force constants", "known_error": "In our test of r²SCAN near 300 K on 7 crystals with such strongly damped phonons, it was typically a factor of 1.4 from the measured value, and mostly too low. None of those was a metal or a magnet, or held hydrogen."}, "notes": ["The crystal is taken as perfectly ordered, and any mixing of its elements on one kind of site, as in a solid solution, would usually lower the conductivity, and greatly if their masses differ widely.", "The conductivity is a mean over directions, for the perfect lattice as it is at 0 K, whether or not that survives to this temperature.", "The force constants were fitted to the forces in 170 randomly displaced supercells, with Born charges found by perturbation theory with PBEsol+U, on the crystal as relaxed in that, with a U of 3.9 eV on Mn.", "The forces are those of the ferromagnetic state that was calculated, at 0 K. Heat that the spins carry is left out, and so is their scattering of phonons. That scattering would lower the lattice's part, above all where the spins are disordered. In our test at 300 K, MnF₂, MnO and MnTe, and NiO and Fe₂O₃ with a U, came out at 0.7 to 1.4 times their measured conductivities, but Cr₂O₃ at 3.4 times.", "The strongest bonds set the cubic forces' share, which says little of a loosely held atom.", "The carriers' medians are weighted by the heat that each mode carries, and that of the free path needn't be the product of the other two. These medians follow whichever modes still carry the heat, so more scattering can raise them.", "Branches are counted from the lowest at each wavevector.", "The phonons' mesh has 1,089 wavevectors, and a listed mode's share of the heat is that of all its equivalent wavevectors together. The modes nearest Γ also stand for the longer waves that the mesh misses, so their shares, and those of the lowest frequencies, depend on the mesh. The four-phonon rates are sampled at random, so the lifetime and share of a mode that is scattered mostly that way can be far off.", "Tunnelling between branches is in the conductivity, and is left out of the shares of the heat and of the medians.", "The heat capacity and the diffusivity too are the vibrations' alone.", "Wavevectors q are in the reciprocal axes of the conventional cell.", "The remaining notes are on the crystal's structure and ground state.", "In our tests on five chlorides and bromides, the gap in r²SCAN with a U was up to 1.5 eV too narrow. We have tested no fluoride, whose gap may be several eV too narrow.", "r²SCAN+U can choose the wrong magnetic order, or give one to a crystal that really has none."], "caution": "Some of these results are doubtful; see the notes after them.", "structure": {"cell": {"a": 4.939, "c": 13.283}, "sites": [["Zn", "3a", 0, 0, 0], ["Mn", "3b", 0, 0, 0.5], ["F", "18f", 0.0207, 0.3823, 0.2457]], "relaxed_in": "r²SCAN+U (U = 1.7 eV on Mn)", "starting_structure": "a calculated one from the Materials Project"}, "values": {"conductivity_W_per_m_K": 2.7, "conductivity_by_axis_W_per_m_K": {"a": 2.5, "b": 2.5, "c": 3.3}, "isotopically_pure_conductivity_W_per_m_K": 2.7, "conductivity_in_100_nm_grains_W_per_m_K": 2.4, "conductivity_by_axis_within_one_100_nm_grain_W_per_m_K": {"a": 2.2, "b": 2.2, "c": 2.8}, "frequency_below_which_heat_is_carried_in_100_nm_grains_cm-1": {"50%": 69, "90%": 238}, "percent_of_heat_by_the_lowest_three_branches_in_100_nm_grains": 82, "lattice_thermal_diffusivity_mm2_per_s": 0.82, "isochoric_heat_capacity_MJ_per_m3_K": 3.34, "heat_carriers": {"median_free_path_nm": 7.9, "median_speed_km_per_s": 3.1, "median_lifetime_ps": 2.8, "percent_of_heat_capacity_that_carries_half_the_heat": 1.3}, "frequency_below_which_heat_is_carried_cm-1": {"50%": 61, "90%": 188}, "percent_of_heat_by_frequency_cm-1": {"0 to 100": 82, "100 to 200": 8, "200 to 300": 2, "300 to 400": 2, "400 to 500": 0, "500 to 600": 3, "over 600": 3}, "percent_of_heat_by_branch": {"1": 38, "2": 31, "3": 16, "4": 1, "5": 1, "6": 2, "7 to 24": 11}, "modes_that_carry_the_most_heat": [{"branch": 1, "at": "q = (1/11, 0, 0)", "equivalent_wavevectors": 6, "frequency_cm-1": 19, "speed_km_per_s": 3.9, "lifetime_ps": 25, "percent_of_heat": 6.5}, {"branch": 2, "at": "q = (1/11, 0, 0)", "equivalent_wavevectors": 6, "frequency_cm-1": 23, "speed_km_per_s": 4.4, "lifetime_ps": 14, "percent_of_heat": 4.8}, {"branch": 3, "at": "q = (1/11, 0, 0)", "equivalent_wavevectors": 6, "frequency_cm-1": 31, "speed_km_per_s": 5.2, "lifetime_ps": 6.1, "percent_of_heat": 2.9}, {"branch": 2, "at": "q = (0, 1/11, 1/3)", "equivalent_wavevectors": 6, "frequency_cm-1": 30, "speed_km_per_s": 3.6, "lifetime_ps": 9.7, "percent_of_heat": 2.2}, {"branch": 3, "at": "q = (0, 0, 1/3)", "equivalent_wavevectors": 2, "frequency_cm-1": 42, "speed_km_per_s": 4.9, "lifetime_ps": 12, "percent_of_heat": 2.2}, {"branch": 1, "at": "q = (0, 1/11, 1/3)", "equivalent_wavevectors": 6, "frequency_cm-1": 25, "speed_km_per_s": 2.6, "lifetime_ps": 16, "percent_of_heat": 1.9}, {"branch": 1, "at": "q = (1/11, 0, 1/3)", "equivalent_wavevectors": 6, "frequency_cm-1": 24, "speed_km_per_s": 2.2, "lifetime_ps": 21, "percent_of_heat": 1.8}, {"branch": 1, "at": "q = (1/11, 1/11, 0)", "equivalent_wavevectors": 6, "frequency_cm-1": 28, "speed_km_per_s": 2.4, "lifetime_ps": 16, "percent_of_heat": 1.3}], "heat_capacity_weighted_anharmonic_linewidth_percent_of_frequency": 6.7, "cubic_forces_at_classical_thermal_displacements_percent_of_harmonic": 25, "four_phonon_percent_of_heat_carrying_phonons_scattering": 20, "tunnelling_percent_of_conductivity": 18}, "ground_state": {"method": "r²SCAN+U", "program": "dft", "energy_above_hull_meV_per_atom": 0, "magnetic_order": "ferromagnetic"}, "notes_on_the_results": {"notes": ["The conductivity would be 22% higher without four-phonon scattering, and 1% higher in the relaxation-time approximation.", "Our own correction for the longest sound waves, which phono3py's mesh samples poorly, gives 9% of the conductivity.", "The grains' walls are taken to scatter every phonon. The conductivity in grains includes 0.49 W/(m K) of tunnelling, which was calculated again with the walls' scattering added to the modes' widths. The values by axis within one grain include tunnelling.", "Tunnelling isn't calculated again for the mean values without four-phonon scattering and with one isotope of each element, but is held at 0.49 W/(m K).", "By the fitted force constants, the lowest optical mode at Γ is 132 cm⁻¹, with 100% of its kinetic energy on F; and the lowest mode of the waves that double the cell, at q = (0, 1/2, 1), is 72 cm⁻¹, moving the atoms mostly perpendicular to c, with 40% of its kinetic energy on F, 36% on Zn and 24% on Mn. A mode can be low because its atoms are heavy, so these shares needn't show which atom is held most loosely.", "At 600 K its phonons are strongly damped. Heat then also shifts their frequencies, which is left out, and can change the value by a third or more.", "A separate calculation of its harmonic spectrum, by frozen waves, found no imaginary mode at its own wavevectors."]}, "run_times": {"this_property": ["Drawing of randomly displaced supercells: 1 s on 4 vCPUs (AMD EPYC).", "r²SCAN+U single point, 126 runs (spin-polarised): from 7 s (32 atoms, 12 k-points) to 21 s (40 atoms, 12 k-points) on 16 vCPUs, summing to 23 min.", "r²SCAN+U single point, 48 runs (spin-polarised): from 11 s (24 atoms, 9 k-points) to 22 s (40 atoms, 6 k-points) on 4 vCPUs (AMD EPYC), summing to 11 min.", "PBEsol+U single point, 2 runs (8 atoms, spin-polarised): 6 s (100 k-points) and 12 s (432 k-points) on 4 vCPUs (AMD EPYC).", "PBEsol+U relaxation (8 atoms, 100 k-points, spin-polarised, 6 steps): 9 s on 4 vCPUs (AMD EPYC).", "PBEsol+U single point with band energies, 2 runs (8 atoms, 432 k-points, spin-polarised): 10 s (bands at 7 k-points) and 15 s (bands at 90 k-points) on 4 vCPUs (AMD EPYC).", "PBEsol+U DFPT permittivity and Born charges with their ground state (8 atoms, 196 k-points, further k-points of its own for the field's response, spin-polarised): 15 s on 16 vCPUs (AMD EPYC).", "phono3py and FourPhonon, phonon Boltzmann transport with three-phonon scattering and randomly sampled four-phonon processes, after a fit of force constants to given forces (8 atoms, 1,089 three-phonon q-points): 3.7 min on 16 vCPUs (AMD EPYC).", "Together these used 7.9 vCPU-hours."]}}